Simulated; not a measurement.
{"film": "amorphous InGaZnO₄ (cooled at 270 K/ps)", "defect": "an added water molecule", "series": "Water molecules in amorphous InGaZnO₄ (cooled at 270 K/ps), from site to site", "method": "Plane-wave PAW DFT in our DFT code, at the one k-point (¼, ¼, ¼) and at the film's own fixed lattice. r²SCAN found the structures, with the middle of a smooth cutoff at 330 eV in the searches and then at 540 eV. HSE06, DD-PBE0 and HISS are single points at those structures, at 510 eV. DD-PBE0 has 1/ε∞ = 0.279 of exact exchange, by the film's calculated ε∞, and HISS is a double range-separated hybrid. An even number of electrons was relaxed without spin, and then tested for a lower magnetic state in r²SCAN, but not in the hybrids. \"HSE06, relaxed\" is no single point, but has each structure converged again in HSE06. At each charge DFT relaxed starting structures about the site. Where a first round of those gave a form of the wanted sort, with an even number of electrons, a learned potential proposed more. The lowest form of that sort was taken, which needn't be the lowest in the cell. Where hops were searched, it then settled, step by step, into any lower minimum that it reaches with its charge kept, either over less than 0.2 eV or, if that minimum is no hop away, by a way no higher than its lowest hop. The film wasn't annealed about it. Only the neutral molecule was searched, whole or split into two hydroxyls. For those, each H in turn was also tried on every O within 6 Å of the chosen one, so they needn't be neighbours. The first starts lay within about 3.5 Å of the chosen O, and were followed wherever they relaxed to. No dispersion correction was added, which would lower a molecule's energy in the film. Its turning and rattling are treated as harmonic vibrations, which is crude in a wide void. A formation energy counts from the free molecule at rest. The edges are from a 2×2×2 mesh through Γ. Electrons that spread over more than a quarter of the atoms are the band's, and give no value. Atoms' charges and spins, lengths and harmonic wavenumbers are r²SCAN's, the last with all but the defect's own atoms held. A free energy adds the ideal gases, those atoms' modes and an O₂'s spin states, less the chosen O's three modes for each O of the film that those atoms include or replace, and no other change in the film's vibrations or edges. To see whether the glass itself had relaxed, each of r²SCAN's forms was undone and relaxed, which can miss a gain. A form one hop away wasn't, and may include one. It's the end of a hop that was recorded, and others may end lower. In, Ga and Zn count as bonded to O, F or N within 2.65, 2.35 and 2.5 Å, and to Cl within 0.35 more. Two anions are bonded within 2.1 Å, or 2.3 with Cl. A metal's count of O leaves out an added O₂. Its bond to O is broken or made if it passes that length by 0.15 Å on both sides. Coordinates are in Å from the middle of the defect's anions, or from the O that has most of a lone hole, as are a form's distances to the chosen site and to other forms. The film's change leaves out any atom that is added or taken out, with its bonds.", "film's_making": "The film is modelled by 8 cubic, periodic and stoichiometric cells of 168 atoms, with no surface and no hydrogen of their own. A learned potential cooled each from a melt, at 270 K/ps from 1,900 to 700 K, at no pressure. r²SCAN relaxed the cells to zero pressure, though a cube keeps a shear stress of about 1 GPa, and aged them: it put a vacancy (neutral, and +2) or a proton at each O, or a hydride beside each metal atom, relaxed, undid that and relaxed again, and kept any form that was over 0.04 eV lower with no O–O or metal–metal bond. A wider search can still find lower ones. A sputtered or ALD film isn't made so, and its structure may differ.", "known_errors": "At 30 sites of ten such defects in three compositions, r²SCAN's search was repeated with up to twice the starts and other random shakes. Of their 55 forms, 51 kept their energy within 0.05 eV. The other four differed by 0.3 to 0.5 eV (20 to 35% of r²SCAN's mean gap), two each way, so a search can miss a lower form. In cells four times as large, relaxed again in r²SCAN at the lower cutoff and with no new search, 55 formation energies moved by 0.13 eV, and 39 levels by 0.12 (root mean squares; both about 9% of that gap). Those of charged added O, of two holes and of two trapped electrons moved by up to 0.5. At the same structures, 16 r²SCAN levels differed in VASP by 0.04 eV, and 47 formation energies by 0.08 (root mean squares; 3 and 6% of that gap).", "lab_check": "No energy or level of this defect in an amorphous film was compared with a measurement, so those and their trends with composition are unchecked. In crystals, the enthalpies of making Zn(OH)₂, GaOOH and In(OH)₃ from their metals' oxides and water vapour were compared with measured ones, at 298 K and with r²SCAN's harmonic modes. HSE06's were 20% off (0.14 eV for each H₂O; a root mean square), within our bar of 0.2 eV, DD-PBE0's 19%, HISS's 18% and r²SCAN's 6%. HSE06's changes between metals were off by 97% of the measured changes (0.2 eV), which misses our bar of 50%, mostly as it binds GaOOH's water too weakly. The other hybrids' were about as far off, and r²SCAN's by 25%.", "cell": {"atoms": "In24 Ga24 Zn24 O96", "side_Å": 13.05, "film's_density_g/cm³": 5.75}, "site": "cell 2, site 110, an O that was chosen beside its cell's widest void", "cell's_gap_eV": {"r²SCAN": 1.41, "HSE06": 2.52, "DD-PBE0": 3.5, "HISS": 3.42, "HSE06, relaxed": 2.54}, "charges": [{"charge": "0", "starting_structures": "168", "it_is": "two hydroxyls", "its_anions": [{"atom": "O", "its_metals_(and_how_many_O_each_has)": "Zn at 2.00 Å (4 O), Zn at 2.06 Å (4 O), Ga at 2.11 Å (5 O)", "Bader_charge_e": -1.26}, {"atom": "O", "its_metals_(and_how_many_O_each_has)": "Zn at 2.06 Å (5 O), In at 2.11 Å (6 O)", "Bader_charge_e": -1.24}], "hydrogen": [{"nearest_O_Å": 0.964, "next_O_Å": 2.54, "between_those_O_Å": 2.75, "nearest_O's_metals": "Zn at 2.06 Å (5 O), In at 2.11 Å (6 O)", "other_H_Å": 5.586, "Bader_charge_e": 0.58}, {"nearest_O_Å": 0.974, "next_O_Å": 1.94, "between_those_O_Å": 2.7, "nearest_O's_metals": "Zn at 2.00 Å (4 O), Zn at 2.06 Å (4 O), Ga at 2.11 Å (5 O)", "other_H_Å": 5.586, "Bader_charge_e": 0.6}], "from_the_chosen_site_Å": 4.15, "film's_change": {"furthest_move": "Zn by 0.61 Å", "move_over_0.5_Å": "1 Zn", "bonds_made": "1 Ga–O and 1 Zn–O"}, "atoms_within_3.5_Å_xyz": "Zn -0.97 0.05 -0.90; O 1.59 0.68 -0.44; O -0.99 1.83 0.38; O -1.41 -1.75 -0.17; In 1.05 1.30 1.53; H -0.30 -0.97 2.19; O 0.29 0.04 -2.46; O -0.29 -0.04 2.46; Ga 1.56 1.69 -2.09; Ga 3.15 -0.35 -0.35; O -2.69 0.46 -1.69; H -0.21 0.07 -3.30; O 2.81 -1.90 0.62", "its_own_atoms'_wavenumbers_cm⁻¹": [3785, 3579, 1002, 781, 740, 530, 455, 404, 395, 322, 260, 216], "formation_energy_eV": {"r²SCAN": -1.41, "HSE06": -1.12, "DD-PBE0": -1.15, "HISS": -1.2, "HSE06, relaxed": -1.13}, "to_add_for_a_free_energy_eV": {"against": "0.01 bar of H₂O", "100 °C": 0.84}, "lowest_form_of_the_other_sort": {"it_is": "a whole molecule", "its_anions": [{"atom": "O", "its_metals_(and_how_many_O_each_has)": "In at 2.21 Å (6 O)", "Bader_charge_e": -1.29}], "hydrogen": [{"nearest_O_Å": 0.999, "next_O_Å": 1.64, "between_those_O_Å": 2.57, "nearest_O's_metals": "In at 2.21 Å (6 O)", "other_H_Å": 1.647, "Bader_charge_e": 0.64}, {"nearest_O_Å": 0.989, "next_O_Å": 1.74, "between_those_O_Å": 2.72, "nearest_O's_metals": "In at 2.21 Å (6 O)", "other_H_Å": 1.647, "Bader_charge_e": 0.64}], "from_the_chosen_site_Å": 2.59, "film's_change": {"furthest_move": "Zn by 0.51 Å", "move_over_0.5_Å": "1 Zn", "bonds_broken": "1 Zn–O", "bonds_made": "1 Ga–O and 1 Zn–O"}, "atoms_within_3.5_Å_xyz": "O 0.00 0.00 0.00; H -0.40 -0.50 -0.75; H 0.38 -0.62 0.69; In 1.22 1.82 -0.26; O 1.32 -0.97 1.98; O -1.26 -1.23 -2.07; O -0.75 2.46 -1.27; Zn 0.83 0.70 2.89; O 1.11 2.34 1.79; O 1.96 1.28 -2.14; O -2.34 1.84 1.28; O 3.16 1.05 0.39; In 3.22 -0.91 1.00", "its_own_atoms'_wavenumbers_cm⁻¹": [3218, 3045, 1576, 936, 818, 748, 364, 256, 152], "formation_energy_eV": {"r²SCAN": -1.29, "HSE06": -0.97, "DD-PBE0": -0.98, "HISS": -0.99, "HSE06, relaxed": -0.97}, "to_add_for_a_free_energy_eV": {"against": "0.01 bar of H₂O", "100 °C": 0.83}}}], "two_hydroxyls_over_the_whole_molecule_eV": {"r²SCAN": -0.12, "HSE06": -0.14, "DD-PBE0": -0.17, "HISS": -0.21, "HSE06, relaxed": -0.16}, "note_on_the_runs": "A run of rough relaxations has up to four, with the time of all and the steps of the longest.", "run_times": ["rough r²SCAN relaxations of a search, in our DFT code, 45 runs (168 to 171 atoms): 59 to 2,092 s each on 4 vCPUs (AMD EPYC, Intel Xeon).", "relaxations with a learned potential, and not DFT (171 atoms): 6 s on one shared H100.", "r²SCAN relaxation and single point, in our DFT code, 4 runs (168 to 171 atoms): 167 to 549 s each on 8 vCPUs (AMD EPYC, Intel Xeon).", "single points in HSE06, DD-PBE0, HISS, with the search for lower states, in our DFT code, 2 runs (171 atoms): 42 to 55 s each on one H100.", "HSE06 relaxation and single point, in our DFT code, 2 runs (171 atoms): 32 to 34 s each on one H100.", "r²SCAN force constants by finite differences, in our DFT code, 3 runs (168 to 171 atoms): 321 to 1,185 s each on 8 vCPUs (Intel Xeon).", "the molecule H₂O in each method, with its modes, in our DFT code (3 atoms): 603 s on 8 vCPUs (Intel Xeon).", "rough r²SCAN relaxations of a search, in our DFT code (168 atoms): 31 s on 8 vCPUs (AMD EPYC).", "single points in HSE06, DD-PBE0, HISS, with the search for lower states, in our DFT code (168 atoms): 40 s on one H200.", "HSE06 relaxation and single point, in our DFT code (168 atoms): 22 s on one H200.", "single points in r²SCAN, HSE06, DD-PBE0, HISS, with the search for lower states, in our DFT code (168 atoms): 123 s on one H200.", "single points in HSE06, with the search for lower states, in our DFT code (168 atoms): 35 s on one H200."]}